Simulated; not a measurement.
{"title": "H₂(g) + CH₃* → H* + CH₄(g), at a surface In atom on InAs(110)", "sort": "exchange with a surface group", "process": "epitaxy on InAs from the vapour, or its doping, pretreatment or contamination", "equation": "H₂(g) + CH₃* → H* + CH₄(g)", "surface": "InAs(110): unreconstructed, and the face of cleavage rather than the usual one of growth. It is clean but for the reacting site. The site is two bonded surface atoms (In and As), of which the first bears CH₃ and the second H. The step takes place at the first of those two atoms. In the equation, * marks a group on the surface.", "molecules": ["hydrogen"], "series": [{"series": "exchange with a surface group, as the crystal changes (reaction: H₂(g) + CH₃* → H* + CH₄(g); face: (110); cover of the other sites: none; other atom's group: H)", "what_changes": "the crystal", "here": "InAs, at a surface In atom"}, {"series": "exchange with a surface group, as the reaction changes (crystal: InAs; face: (110); cover of the other sites: none; other atom's group: H; at a surface In atom)", "what_changes": "the reaction", "here": "H₂(g) + CH₃* → H* + CH₄(g)"}], "method": {"slab": "The slab has 5 atomic layers, and was built at the bulk's r²SCAN+rVV10 lattice constants. Its lowest layer is held, as is the underside's ending of H. The top's reconstruction and cover were chosen, and weren't tested against others. For this record DFT relaxed all but the 24 held atoms of the slab's 77 (In₃₀As₃₀CH₁₆), in a periodic cell of 12.90 by 12.17 Å at 90° (1.57 nm²) that is 25 Å high.", "dft": "Plane-wave PAW DFT in our DFT code, with a cutoff of 510 eV (around which the plane waves fade out), a 2×2 mesh of k-points shifted from Γ by 0.5 and 0.5 of a step, Gaussian smearing of 0.02 eV and a dipole correction. Each gas is one molecule in a box, at the same cutoff. Structures were converged on r²SCAN+rVV10's own forces, to 0.03 eV/Å unless a doubt says otherwise, by our optimiser, in which a learned potential only chooses the next point. Each energy is then a single point with a search for lower electronic states, magnetic ones included. The values in HSE06-D3(BJ), rev-vdW-DF2, RPBE and ωB97M-V are such single points on r²SCAN+rVV10's structures, and not those methods' own minima or saddles. RPBE has no dispersion term, so can put a state that dispersion binds, as it does a large adsorbed molecule, far too high.", "search": "Paths were searched with the potential PET-MAD (PET-MAD-S 1.6, learned from r²SCAN without spin), with D3(BJ) added. From 1 choice of reacting atoms it relaxed 112 poses with the bonds half made, tried to climb from 16 of them to saddles, and drove the bonds from 10 other starts, and found 23 paths, repeats included. One of the lowest paths was then tried in DFT. Each saddle has a negative curvature in DFT, and was followed down on both sides. A lower path, or another reaction altogether, may exist. Any barrier between the gas and the path's start wasn't searched for in DFT.", "zero_point_terms": "They are harmonic, from the vibrations of 11 atoms at and around the reacting bonds, with all the others held. Each is for r²SCAN+rVV10's own states, and needn't suit a method whose value is between others.", "warnings": "The optimiser's points go through the program's interface for dynamics, which can warn of a trajectory's energy whenever the search jumps to an unrelated structure. A real change of electronic state at a given structure shows against its single point, and is then listed as a doubt."}, "known_errors": ["This sort of step hasn't been checked against measurements. Where 17 of our saddles' energies from the gas were set against experiments, mostly for small molecules on silicon and metals, r²SCAN+rVV10 was off by 0.38 eV on average (70% of their mean size), and too low in 16. On the same structures the error was 0.30 eV (55%) in rev-vdW-DF2, 0.28 eV (51%) in RPBE.", "In 94 random steps of this kind, a second search with two to four times the tries found a path more than 0.1 eV lower, or one with no barrier, in 6, where barriers averaged 1.0 eV. Six slower ones hadn't ended, and neither search can find a mechanism that wasn't among its routes.", "On our structures, mostly of non-metals, VASP's single points repeated 133 of r²SCAN+rVV10's barriers to 0.008 eV on average (1% of their mean size), and 159 reaction energies to 0.012 eV (1%). A finer k-mesh moved such values by under 0.01 eV on average (under 1%), and by 0.17 eV at most.", "Energies are electronic ones, extrapolated to no smearing, with no zero-point, thermal or entropy terms and no spin–orbit coupling. They hold for this slab and coverage, and the slab's size wasn't varied for this case."], "reacting_bonds": {"site_and_mechanism": "the molecule's H atom bonds to the surface group's C atom, and the rest of the molecule stays on the surface", "bonds_to_form": ["H79–C74"], "bonds_to_break": ["H78–H79", "In8–C74"], "pairs_that_the_search_drew_together": ["H78–In8"]}, "outcome": "One saddle was found on the path.", "values": [{"quantity": "barrier", "definition": "The energy of the saddle less that of the path's start.", "eV": {"r²SCAN+rVV10": 1.26, "HSE06-D3(BJ)": 1.35, "rev-vdW-DF2": 1.26, "RPBE": 1.38, "ωB97M-V": 1.61}, "agreement": "The slab's 4 methods with dispersion span 0.35 eV, or 28% of r²SCAN+rVV10's value.", "zero_point_term_to_add_eV": {"r²SCAN+rVV10": 0.0}}, {"quantity": "saddle's energy from the gas", "definition": "The energy of the saddle less that of the reactants apart. It's negative where the saddle lies below the gas's level.", "eV": {"r²SCAN+rVV10": 1.17, "HSE06-D3(BJ)": 1.23, "rev-vdW-DF2": 1.2, "RPBE": 1.44, "ωB97M-V": 1.48}, "agreement": "The slab's 4 methods with dispersion agree on the sign, and span 0.31 eV, or 26% of r²SCAN+rVV10's value. RPBE, without dispersion, has the same sign as r²SCAN+rVV10.", "zero_point_term_to_add_eV": {"r²SCAN+rVV10": 0.06}}, {"quantity": "reverse barrier", "definition": "The energy of the saddle less that of the path's end.", "eV": {"r²SCAN+rVV10": 1.51, "HSE06-D3(BJ)": 1.59, "rev-vdW-DF2": 1.47, "RPBE": 1.6, "ωB97M-V": 1.84}, "agreement": "The slab's 4 methods with dispersion span 0.37 eV, or 25% of r²SCAN+rVV10's value.", "zero_point_term_to_add_eV": {"r²SCAN+rVV10": -0.11}}, {"quantity": "largest rise", "definition": "Each method's own largest rise from one state to a later one, between the reactants and the products, among the states that it calculated. In r²SCAN+rVV10 it's from the path's start to the saddle.", "eV": {"r²SCAN+rVV10": 1.26, "HSE06-D3(BJ)": 1.35, "rev-vdW-DF2": 1.26, "RPBE": 1.44, "ωB97M-V": 1.61}, "agreement": "The slab's 4 methods with dispersion span 0.35 eV, or 28% of r²SCAN+rVV10's value.", "zero_point_term_to_add_eV": {"r²SCAN+rVV10": 0.0}}, {"quantity": "adsorption energy", "definition": "The energy of the path's start less that of the reactants apart. It's negative where the gas binds, before it reacts. Only places near the reacting sites were searched.", "eV": {"r²SCAN+rVV10": -0.09, "HSE06-D3(BJ)": -0.12, "rev-vdW-DF2": -0.06, "RPBE": 0.06, "ωB97M-V": -0.12}, "agreement": "The slab's 4 methods with dispersion agree on the sign, and span 0.06 eV. RPBE, without dispersion, has the opposite sign to r²SCAN+rVV10.", "zero_point_term_to_add_eV": {"r²SCAN+rVV10": 0.05}}, {"quantity": "reaction energy", "definition": "The energy of the products apart less that of the reactants apart. It's negative where the step releases energy. The surface after was relaxed from this path's end, and may not be in its lowest form.", "eV": {"r²SCAN+rVV10": -0.11, "HSE06-D3(BJ)": -0.09, "rev-vdW-DF2": -0.1, "RPBE": -0.28, "ωB97M-V": -0.09}, "agreement": "The slab's 4 methods with dispersion agree on the sign, and span 0.02 eV, or 18% of r²SCAN+rVV10's value. RPBE, without dispersion, has the same sign as r²SCAN+rVV10.", "zero_point_term_to_add_eV": {"r²SCAN+rVV10": 0.14}}, {"quantity": "reaction energy to the lowest product found", "definition": "The same equation's energy, to the lowest product of a separate search over sites and conformers, which a learned potential proposed and DFT relaxed. No path to that product was calculated. This case's series take this value. In it In7 is bonded to H78, As6, As19 and As4; In8 is bonded to As5, As20 and As4; H78 is bonded to In7.", "eV": {"r²SCAN+rVV10": -0.37, "HSE06-D3(BJ)": -0.37, "rev-vdW-DF2": -0.33, "RPBE": -0.51, "ωB97M-V": -0.39}, "agreement": "The slab's 4 methods with dispersion agree on the sign, and span 0.06 eV, or 16% of r²SCAN+rVV10's value. RPBE, without dispersion, has the same sign as r²SCAN+rVV10."}, {"quantity": "reaction energy before anything leaves", "definition": "The energy of the path's end less that of the reactants apart.", "eV": {"r²SCAN+rVV10": -0.35, "HSE06-D3(BJ)": -0.36, "rev-vdW-DF2": -0.27, "RPBE": -0.16, "ωB97M-V": -0.35}, "agreement": "The slab's 4 methods with dispersion agree on the sign, and span 0.09 eV, or 26% of r²SCAN+rVV10's value. RPBE, without dispersion, has the same sign as r²SCAN+rVV10.", "zero_point_term_to_add_eV": {"r²SCAN+rVV10": 0.17}}, {"quantity": "desorption energy of what leaves", "definition": "The energy of the products apart less that of the path's end. It includes the surface's relaxation afterwards, and no barrier to it was searched for.", "eV": {"r²SCAN+rVV10": 0.23, "HSE06-D3(BJ)": 0.27, "rev-vdW-DF2": 0.17, "RPBE": -0.12, "ωB97M-V": 0.27}, "agreement": "The slab's 4 methods with dispersion agree on the sign, and span 0.10 eV, or 43% of r²SCAN+rVV10's value. RPBE, without dispersion, has the opposite sign to r²SCAN+rVV10.", "zero_point_term_to_add_eV": {"r²SCAN+rVV10": -0.03}}], "rate_constants": {"about": "log₁₀ of rates in s⁻¹ over one saddle at one site, by harmonic transition-state theory. Each takes its method's energies, and r²SCAN+rVV10's quantum vibrations of the atoms that the zero-point terms cover, with those under 50 cm⁻¹ raised to that. The spread is that of the methods with dispersion. It isn't the whole error, since tunnelling, other paths, anharmonic motion and the other atoms' entropy are left out. None is given where a barrier is too low for the theory, or from a molecule that the method binds by under 3kT. They haven't been checked against measurements, and aren't rates of growth or etching.", "tables": [{"of": "From the gas over the saddle. It's for a free site and an ideal gas at 1 Torr, and holds while adsorbed molecules mostly desorb again. None is given where they would mostly fill the site.", "rates": [{"celsius": 400, "log10_per_second": {"r²SCAN+rVV10": -5.6, "HSE06-D3(BJ)": -6.1, "rev-vdW-DF2": -5.8, "RPBE": -7.6, "ωB97M-V": -7.9}, "spread_in_decades": 2.3}, {"celsius": 550, "log10_per_second": {"r²SCAN+rVV10": -4.0, "HSE06-D3(BJ)": -4.4, "rev-vdW-DF2": -4.2, "RPBE": -5.6, "ωB97M-V": -5.9}, "spread_in_decades": 1.9}, {"celsius": 700, "log10_per_second": {"r²SCAN+rVV10": -2.9, "HSE06-D3(BJ)": -3.2, "rev-vdW-DF2": -3.0, "RPBE": -4.3, "ωB97M-V": -4.5}, "spread_in_decades": 1.6}]}, {"of": "Backwards from the path's end over the saddle. The molecule can desorb instead, so this doesn't rank gases by how readily they react.", "rates": [{"celsius": 400, "log10_per_second": {"r²SCAN+rVV10": 0.6, "HSE06-D3(BJ)": 0.0, "rev-vdW-DF2": null, "RPBE": null, "ωB97M-V": -1.9}}, {"celsius": 550, "log10_per_second": {"r²SCAN+rVV10": null, "HSE06-D3(BJ)": 2.0, "rev-vdW-DF2": null, "RPBE": null, "ωB97M-V": 0.5}}]}]}, "states": {"about": "All of these are r²SCAN+rVV10's, unless a key names another method. An atom's number is its place in the cell, and a bonded neighbour is any atom within about 1.3 times the sum of the covalent radii, which at a saddle can be a mere contact. Energies count from the surface before the step, with any arriving gas far away. An imaginary wavenumber is from DFT's curvature along a direction that the optimiser's model gave, so its size is a lower limit. Stiff vibrations are the harmonic ones above 1300 cm⁻¹, of the atoms around the reacting bonds alone. A slab's gap and edges are those of the whole thin slab at its k-points, surface states and underside included, so they aren't the material's own. Those points omit Γ, so they can overstate even the slab's gap, and serve only to compare states. Where a molecule has no bound empty level, its LUMO is a state of its box. The dipole is the whole cell's, and is positive where its positive end is on top.", "in_order": [{"state": "the surface before the step", "is": "a minimum", "lengths_Å": {"In8–C74": 2.17}, "stiff_vibrations_per_cm": [1443, 1446, 2175, 3030, 3127, 3132], "bonded_neighbours_Å": {"In8": "C74 2.17, As5 2.63, As20 2.66, As4 2.78", "C74": "H75 1.09, H76 1.09, H77 1.09, In8 2.17"}, "bader_charges_e": {"In8": 0.96, "C74": -0.37}, "gap_eV": {"r²SCAN+rVV10": 1.83, "HSE06-D3(BJ)": 2.18}, "band_edges_from_the_vacuum_eV": {"r²SCAN+rVV10": {"highest_filled": -5.29, "lowest_empty": -3.45}, "HSE06-D3(BJ)": {"highest_filled": -5.45, "lowest_empty": -3.27}}, "dipole_e_Å": 0.18}, {"state": "the arriving gas", "is": "a molecule of H₂", "lengths_Å": {"H78–H79": 0.74}, "stiff_vibrations_per_cm": [4431], "bonded_neighbours_Å": {"H78": "H79 0.74", "H79": "H78 0.74"}, "bader_charges_e": {"H78": 0.0, "H79": 0.0}, "homo_lumo_gap_eV": {"r²SCAN+rVV10": 10.91, "HSE06-D3(BJ)": 11.48}}, {"state": "the path's start", "is": "a minimum", "energy_eV": -0.09, "lengths_Å": {"H79–C74": 3.81, "H78–H79": 0.75, "In8–C74": 2.17, "H78–In8": 4.53}, "stiff_vibrations_per_cm": [1444, 1447, 2176, 3035, 3127, 3131, 4330], "bonded_neighbours_Å": {"In8": "C74 2.17, As5 2.63, As20 2.66, As4 2.78", "C74": "H75 1.09, H76 1.09, H77 1.09, In8 2.17", "H78": "H79 0.75", "H79": "H78 0.75"}, "bader_charges_e": {"In8": 0.96, "C74": -0.37, "H78": 0.01, "H79": -0.01, "sum over the atoms from the gas": -0.01}, "gap_eV": {"r²SCAN+rVV10": 1.84, "HSE06-D3(BJ)": 2.19}, "dipole_e_Å": 0.22}, {"state": "the saddle", "is": "a saddle", "energy_eV": 1.17, "lengths_Å": {"H79–C74": 1.48, "H78–H79": 0.98, "In8–C74": 2.39, "H78–In8": 3.13}, "angles_deg": {"H78–H79–C74": 162, "In8–C74–H79": 74}, "imaginary_wavenumber_per_cm": 1079, "stiff_vibrations_per_cm": [1370, 1437, 1474, 1532, 2172, 2925, 3047, 3131], "bonded_neighbours_Å": {"In8": "C74 2.39, As5 2.57, As20 2.63, As4 2.77", "C74": "H76 1.09, H77 1.09, H75 1.10, In8 2.39", "H78": "H79 0.98, In9 1.99", "H79": "H78 0.98"}, "bader_charges_e": {"In8": 0.93, "C74": -0.4, "H78": -0.33, "H79": 0.21}, "gap_eV": {"r²SCAN+rVV10": 1.81, "HSE06-D3(BJ)": 2.15}, "dipole_e_Å": 0.28, "other_bonds_since_the_reactants": "In9–H78 formed"}, {"state": "the path's end", "is": "a minimum", "energy_eV": -0.35, "lengths_Å": {"H79–C74": 1.09, "H78–H79": 3.02, "In8–C74": 3.15, "H78–In8": 4.57}, "bonded_neighbours_Å": {"In8": "As5 2.54, As20 2.59, As4 2.68", "C74": "H77 1.09, H79 1.09, H76 1.09, H75 1.09", "H78": "In9 1.74", "H79": "C74 1.09"}, "bader_charges_e": {"In8": 0.8, "C74": -0.04, "H78": -0.36, "H79": 0.02}, "gap_eV": {"r²SCAN+rVV10": 1.83, "HSE06-D3(BJ)": 2.18}, "dipole_e_Å": 0.2, "other_bonds_since_the_reactants": "In9–H78 formed"}, {"state": "the surface after the step", "is": "a minimum", "lengths_Å": {"H78–In8": 4.62}, "stiff_vibrations_per_cm": [1728, 2188], "bonded_neighbours_Å": {"In8": "As5 2.53, As20 2.58, As4 2.68", "H78": "In9 1.74"}, "bader_charges_e": {"In8": 0.76, "H78": -0.35}, "gap_eV": {"r²SCAN+rVV10": 1.81, "HSE06-D3(BJ)": 2.16}, "band_edges_from_the_vacuum_eV": {"r²SCAN+rVV10": {"highest_filled": -5.4, "lowest_empty": -3.6}, "HSE06-D3(BJ)": {"highest_filled": -5.56, "lowest_empty": -3.4}}, "dipole_e_Å": 0.09, "other_bonds_since_the_reactants": "In9–H78 formed"}, {"state": "the leaving gas", "is": "a molecule of CH₄", "lengths_Å": {"H79–C74": 1.09}, "bonded_neighbours_Å": {"C74": "H77 1.09, H79 1.09, H75 1.09, H76 1.09", "H79": "C74 1.09"}, "bader_charges_e": {"C74": 0.02, "H79": -0.01}, "homo_lumo_gap_eV": {"r²SCAN+rVV10": 9.74, "HSE06-D3(BJ)": 10.18}}]}, "structures": {"about": "Positions in Å of the reacting groups and the atoms that hold them, with the vacuum along +z. The slab is periodic in its plane, so two bonded atoms may be printed a cell apart. The minima and saddles are r²SCAN+rVV10's.", "the path's start": "As4 2.22 4.62 15.86; As5 6.47 4.21 16.32; In8 4.58 6.04 16.19; In9 8.58 5.53 15.61; As20 4.32 7.44 13.93; C74 4.28 7.25 17.96; H75 3.38 7.85 17.85; H76 4.18 6.60 18.83; H77 5.14 7.92 18.10; H78 8.54 7.66 17.67; H79 8.09 7.14 17.95", "the saddle": "As4 2.22 4.68 15.90; As5 6.49 3.94 16.24; In8 4.75 5.82 15.90; In9 8.41 5.69 15.88; As20 4.35 7.48 13.90; C74 5.12 7.17 17.84; H75 4.02 7.18 17.76; H76 5.37 6.62 18.75; H77 5.38 8.23 17.94; H78 7.42 6.92 17.10; H79 6.45 6.97 17.23", "the path's end": "As4 2.15 4.63 15.82; As5 6.52 4.17 16.34; In8 4.61 5.67 15.60; In9 8.59 5.88 16.16; As20 4.34 7.54 13.83; C74 4.55 7.43 18.21; H75 3.89 7.68 17.37; H76 4.33 6.43 18.59; H77 4.37 8.16 18.99; H78 8.54 7.00 17.49; H79 5.59 7.50 17.90"}, "notes_on_the_results": {"doubts": ["In its lowest product the fragment is on a neighbouring In atom, and the group's own site is bare, so the reaction energy includes any difference between those sites."]}, "run_times": ["relaxations with the learned potential PET-MAD and D3(BJ) (77 atoms): 30 s on 8 vCPUs (AMD EPYC).", "search for the step's paths with the learned potential PET-MAD and D3(BJ), 2 runs (79 atoms): 610 to 1,163 s each on 16 vCPUs (AMD EPYC, Intel Xeon).", "r²SCAN+rVV10 relaxation in our DFT code, with the learned potential PET-MAD choosing the steps, 6 runs (74 to 79 atoms): 92 to 228 s each on 16 vCPUs (AMD EPYC, Intel Xeon).", "r²SCAN+rVV10 single point in our DFT code, with a search for lower electronic states, 9 runs (74 to 79 atoms): 118 to 403 s each on 16 vCPUs (AMD EPYC, Intel Xeon).", "r²SCAN+rVV10 relaxation of a molecule in our DFT code, with the learned potential PET-MAD choosing the steps, 2 runs (2 to 5 atoms): 15 to 20 s each on 8 vCPUs (AMD EPYC).", "r²SCAN+rVV10 single point of a molecule in our DFT code, with a search for lower electronic states, 2 runs (2 to 5 atoms): 18 to 22 s each on 8 vCPUs (AMD EPYC).", "r²SCAN+rVV10 search for saddles and their ends in our DFT code, with the learned potential PET-MAD choosing the steps (79 atoms): 726 s on 16 vCPUs (AMD EPYC).", "rev-vdW-DF2 single point of a molecule in our DFT code, with a search for lower electronic states, 2 runs (2 to 5 atoms): 9 to 15 s each on 8 vCPUs (AMD EPYC).", "RPBE single point of a molecule in our DFT code, with a search for lower electronic states, 2 runs (2 to 5 atoms): 6 to 9 s each on 8 vCPUs (AMD EPYC).", "HSE06-D3(BJ) single point of a molecule in our DFT code, with a search for lower electronic states, 2 runs (2 to 5 atoms): 9 to 14 s each on 8 vCPUs (AMD EPYC).", "ωB97M-V single point of a molecule in our DFT code, with a search for lower electronic states, 2 runs (2 to 5 atoms): 22 to 34 s each on 8 vCPUs (AMD EPYC).", "rev-vdW-DF2 single point in our DFT code, with a search for lower electronic states, 2 runs (74 to 77 atoms): 79 to 151 s each on 16 vCPUs (AMD EPYC, Intel Xeon).", "RPBE single point in our DFT code, with a search for lower electronic states, 2 runs (74 to 77 atoms): 154 to 248 s each on 16 vCPUs (Intel Xeon).", "HSE06-D3(BJ) single point in our DFT code, with a search for lower electronic states, 2 runs (74 to 77 atoms): 24 to 26 s each on one H100.", "ωB97M-V single point in our DFT code, with a search for lower electronic states, 2 runs (74 to 77 atoms): 70 to 72 s each on one H100.", "rev-vdW-DF2 single points on 4 structures in our DFT code, with a search for lower electronic states (79 atoms): 314 s on 16 vCPUs (AMD EPYC).", "RPBE single points on 4 structures in our DFT code, with a search for lower electronic states (79 atoms): 417 s on 16 vCPUs (AMD EPYC).", "HSE06-D3(BJ) single points on 4 structures in our DFT code, with a search for lower electronic states (79 atoms): 118 s on one H100.", "ωB97M-V single points on 4 structures in our DFT code, with a search for lower electronic states (79 atoms): 278 s on one H100.", "r²SCAN+rVV10 force constants by finite differences in our DFT code, 5 runs (74 to 79 atoms): 572 to 1,512 s each on 16 vCPUs (AMD EPYC, Intel Xeon).", "r²SCAN+rVV10 force constants by finite differences in our DFT code, 2 runs (2 to 5 atoms): 22 to 91 s each on 8 vCPUs (AMD EPYC).", "search for the lowest product with the learned potential PET-MAD and D3(BJ), 2 runs (79 atoms): 82 to 113 s each on 16 vCPUs (Intel Xeon)."]}